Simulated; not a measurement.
{"formula": "Zr4TaGa3", "space_group": "I4/mcm", "property": "magnetic moments under pressure", "method": {"name": "r²SCAN, from cells of slightly less and more volume with the shape and atoms relaxed, at 0 K", "program": "dft", "known_error": "In our tests of r²SCAN on three strongly magnetic metals, the net moment's fall with pressure was within 12% of the measured one in two of them, but three times too small in YFe₂, and in 29 crystals whose d ln m/d ln V was 1 or more, another meta-GGA found no magnetic order in half, and typically differed by a factor of two in the rest."}, "notes": ["The values leave out spin–orbit coupling."], "caution": "The crystal's structure or ground state is in some doubt; see the notes after the results.", "structure": {"cell": {"a": 10.733, "c": 5.362}, "sites": [["Zr", "16k", 0.0812, 0.2218, 0], ["Ta", "4b", 0, 0.5, 0.25], ["Ga", "4a", 0, 0, 0.25], ["Ga", "8h", 0.1576, 0.6576, 0]], "relaxed_in": "r²SCAN", "starting_structure": "a guess, made by putting other elements into another crystal's structure, and relaxing or resizing it with learned potentials"}, "values": {"log_moment_slope_with_log_volume": 1.19, "hydrostatic_bulk_modulus_GPa": 126}, "ground_state": {"method": "r²SCAN", "program": "dft", "energy_above_hull_meV_per_atom": 8, "magnetic_order": "antiferromagnetic", "kind_of_order_is_decided_in_this_method": false}, "notes_on_the_results": {"notes": ["With 2% less and more volume (steps of 0.02 in ln V), and the shape and atoms relaxed, in the same magnetic order, the pressure changes by +2.62 and −2.42 GPa, which is a bulk modulus of 126 GPa. Each 1% of volume changes a by 0.30% and c by 0.40%.", "The integral of the spin density's size, which is 0.29 μB per atom, changes by −2.52% when squeezed and by +2.23% when stretched, so d ln m/d ln V is 1.19.", "The remaining notes are on the crystal's structure and ground state.", "The magnetic order is undecided, since the lowest states are too close to rank with confidence. DFT often gives a metal weak moments that the real one lacks, so this one's may not be real."]}, "run_times": {"this_property": ["r²SCAN relaxation in a fixed cell, 5 runs (32 atoms, 160 k-points, spin-polarised): from 38 s (1 step) to 90 s (2 steps) on 16 vCPUs (Intel Xeon), summing to 4.9 min."]}}